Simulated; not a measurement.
{"formula": "Zr2Rh", "space_group": "I4/mcm", "property": "surface energy and work function", "of": {"face": "(1 1 0)", "termination": "half a plane of Zr, with Zr at 1.54 Å beneath it as cut"}, "method": {"name": "r²SCAN on a slab", "program": "dft", "known_error": "In our r²SCAN tests, work functions were 0.2 eV too low on average and up to 0.7 (37 faces of 16 crystals), and five elements' mean surface energies within 21% of measurement; compounds' are untested."}, "notes": ["The surface stress is rough: in our test on one face of a metal, it went from 0.8 to 1.9 N/m with the mesh and the thickness.", "The cut leaves half of one plane on each side, and a face that ends in a whole plane can have very different values.", "The cut breaks 38.5 Zr–Zr (3.07 to 3.57 Å) and 15.4 Zr–Rh (2.80 Å) bonds per nm², for the two new faces together.", "The slab is bare and stoichiometric. A learned potential (PET-OMat) chose its cut and starting positions, from which r²SCAN relaxed it. A reconstruction may have been missed, and no other thickness was tried.", "The remaining notes are on the crystal's structure and ground state.", "A real form can lie above another if it is made at high pressure or temperature. DFT can also misrank two forms, as r²SCAN puts rutile above anatase, and hcp Co above bcc."], "structure": {"cell": {"a": 6.487, "c": 5.669}, "sites": [["Zr", "8h", 0.1675, 0.6675, 0], ["Rh", "4a", 0, 0, 0.25]], "relaxed_in": "r²SCAN", "starting_structure": "a calculated one from the Materials Project", "slab": {"atoms": 36, "thickness_A": 13.8, "surface_cell": {"a": 5.39, "b": 9.66, "gamma": 93.4}}}, "values": {"surface_energy_J_per_m2": 1.83, "work_function_eV": 3.42, "tensile_surface_stress_averaged_over_directions_N_per_m": 1.1, "outer_atoms_move_out_from_slab_middle_A": {"Zr": -0.32}}, "ground_state": {"method": "r²SCAN", "program": "dft", "energy_above_hull_meV_per_atom": 7, "magnetic_order": "none"}, "notes_on_the_results": {"notes": ["Another cut of this face gives 1.86 J/m², as the mean of its two sides.", "The remaining notes are on the crystal's structure and ground state.", "The crystal lies 7 meV per atom above another structure of this formula, one built by analogy with a form of Ti₂Rh, in space group I4/mmm."]}, "run_times": {"this_property": ["The learned potential PET-OMat, first guess at the structure, which DFT may not use (6 atoms): 8 s on 4 vCPUs (AMD EPYC).", "The learned potential PET-OMat, screening and relaxations of candidate slabs, 3 runs (at most 112 atoms): from 25 s (1 face) to 3.0 min (13 faces) on 16 vCPUs, summing to 4.0 min.", "r²SCAN relaxation in a fixed cell, 4 runs (cell with vacuum): from 27 s (18 atoms, 49 k-points, 6 steps) to 73 s (30 atoms, 35 k-points, 7 steps) on 16 vCPUs (AMD EPYC), summing to 3.8 min.", "r²SCAN single point, 5 runs: from 20 s (18 atoms, 121 k-points, cell with vacuum) to 81 s (36 atoms, 66 k-points, cell with vacuum) on 16 vCPUs (AMD EPYC), summing to 4.6 min.", "r²SCAN single point, 3 runs (6 atoms): from 46 s (1,815 k-points) to 70 s (2,002 k-points) on 4 vCPUs (AMD EPYC), summing to 2.8 min.", "Together these used 3.5 vCPU-hours.", "These runs were for 4 cuts of its faces together."]}}